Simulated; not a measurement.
{"formula": "FePd4Au", "space_group": "Pmmm", "property": "magnetic ground state among collinear orders", "method": {"name": "r²SCAN", "program": "dft", "known_error": "On metals of V to Ni other than oxides and halides in our tests, it told rightly whether a magnet has a net moment or is an antiferromagnet in 82 of 96, made strong magnets' net moments 14% too large on average, and gave moments to 13 of 22 that have no magnetic order. Its competing phases and elements may have used any of our builds. Put on one zero, their energies agreed within 0.13 meV per atom in nine of ten, but about one magnetic run in fifty ended in another state."}, "notes": ["The moments are spins alone, and a site's is that within a sphere whose radius is about 0.4 of its atom's shortest bond.", "A label such as Pd1 counts that element's sites, in the structure's order.", "The values with spin–orbit coupling rest on a further run, with no atom moved and the spins started along c. All the others leave it out.", "Moments that are too large can reverse the polarisation's sign, as they do in iron.", "r²SCAN puts the magnetic metals Cr, Fe and Co too low in energy beside many of their compounds, so one that has been made can seem unstable, most of all where that element is among its competing phases.", "In our tests r²SCAN made most magnetic metals' net moments too large, a few by over half. A weak moment can be several times too large, and even a large one may not be real."], "caution": "Some of these results are doubtful; see the notes after them.", "values": {"magnetic_order": "ferromagnetic", "kind_of_order_is_decided_in_this_method": true, "net_moment_μB_per_formula_unit": 4.28, "magnetisation_T": 0.55, "site_moments_μB": {"Fe": 3.51, "Pd1": 0.14, "Pd2": 0.3, "Au": 0.03}, "spin_polarisation_at_fermi_level_percent": -49, "with_spin_orbit": {"sizes_of_spin_moments_μB": {"Fe": 3.51, "Pd": {"from": 0.13, "to": 0.29}}, "net_spin_moment_μB_per_formula_unit": 4.24}, "without_it_on_the_same_k_points": {"sizes_of_spin_moments_μB": {"Fe": 3.51, "Pd": {"from": 0.13, "to": 0.29}}, "net_spin_moment_μB_per_formula_unit": 4.25}, "list_of_orders": [{"order": "parallel spins", "energy_meV_per_magnetic_atom": 0}, {"order": "spins opposed in none of the Fe–Fe pairs at 2.80 Å, none at 3.82 Å and all at 8.42 Å", "energy_meV_per_magnetic_atom": 13.8}, {"order": "spins opposed in none of the Fe–Fe pairs at 2.80 Å, half at 3.82 Å and none at 8.42 Å", "energy_meV_per_magnetic_atom": 58}, {"order": "spins opposed in half of the Fe–Fe pairs at 2.80 Å, none at 3.82 Å and none at 8.42 Å", "energy_meV_per_magnetic_atom": 78}, {"order": "spins opposed in all of the Fe–Fe pairs at 2.80 Å, none at 3.82 Å and none at 8.42 Å", "energy_meV_per_magnetic_atom": 117}]}, "structure": {"cell": {"a": 2.801, "b": 3.817, "c": 8.418}, "sites": [["Fe", "1a", 0, 0, 0], ["Pd", "2q", 0, 0, 0.3229], ["Pd", "2t", 0.5, 0.5, 0.1561], ["Au", "1h", 0.5, 0.5, 0.5]], "relaxed_in": "r²SCAN", "starting_structure": "a calculated one from the Alexandria database"}, "ground_state": {"method": "r²SCAN", "program": "dft", "energy_above_hull_meV_per_atom": 27}, "notes_on_the_results": {"notes": ["By their coarse meshes of k-points, the list's energies can be several meV off.", "The polarisation is averaged over about 0.1 eV, and is negative since it favours the minority spin.", "This is the lowest state found from 13 collinear starts. The list's distances and energies, per Fe, are from rougher runs with fewer k-points, on the structure relaxed from parallel spins. With the two compared states relaxed and with the full k-points, the best other state lies 16.3 meV per Fe higher. The list leaves out further states, from +109 up."]}}